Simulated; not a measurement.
{"formula": "CaZnAs", "space_group": "C2/m", "property": "Seebeck coefficient against doping and temperature", "of": {"carriers": "electrons"}, "method": {"name": "Boltzmann equation at a constant relaxation time, on HSE06's bands with spin–orbit coupling, as our own script fitted them to its levels and r²SCAN's", "program": "The DFT code and BoltzTraP2 26.3.1", "known_error": "In our tests on 16 doped crystals with gaps under 1 eV in r²SCAN, it missed 66 measured coefficients by 20 μV/K in the median, and nine in ten by under 70."}, "notes": ["BoltzTraP2 interpolated the bands from 589 k-points that symmetry leaves distinct, and misses further points near the edges by about 1 meV.", "Each mass is that of one parabolic band with as many electrons and the same conductivity or Seebeck coefficient. Those are of the electrons alone, and count the undoped crystal's own among them.", "The values without an axis are for grains of all orientations side by side. In so low a symmetry the axes are the conductivity's principal ones, which are found anew at each doping and temperature.", "While one sign of carrier conducts, the coefficient depends on how the relaxation time changes with energy, and not on its length. The second set of values has scattering in proportion to the density of states, which in doped crystals missed measurements by more, nearly always falling short, and sometimes had the wrong sign.", "Doping only moves the Fermi level in the static crystal's bands, which is crude at 10²¹ per cm³. Phonon drag and polarons are left out, and whether the crystal can be so doped or so heated isn't calculated."], "caution": "Some of these results are doubtful; see the notes after them.", "structure": {"cell": {"a": 10.035, "b": 4.213, "c": 6.537, "beta": 100.32}, "sites": [["Ca", "4i", 0.1211, 0, 0.2845], ["Zn", "4i", 0.3887, 0, 0.0662], ["As", "4i", 0.1743, 0, 0.7484]], "relaxed_in": "r²SCAN", "starting_structure": "a calculated one from the Open Quantum Materials Database"}, "values": {"net_doping_per_cm3": [1e+18, 1e+19, 1e+20, 1e+21], "seebeck_coefficient_microvolt_per_K": {"300 K": [-433, -238, -78, -65], "600 K": [-538, -344, -180, -112], "900 K": [-324, -440, -269, -149]}, "seebeck_coefficient_with_scattering_by_density_of_states_microvolt_per_K": {"300 K": [-402, -208, -41, 5], "600 K": [-471, -275, -86, 9], "900 K": [-267, -326, -142, -18]}, "seebeck_coefficient_by_axis_microvolt_per_K": {"best conducting": {"300 K": [-430, -234, -72, -59], "600 K": [-525, -330, -161, -99], "900 K": [-263, -419, -246, -132]}, "second": {"300 K": [-432, -236, -77, -53], "600 K": [-531, -336, -168, -98], "900 K": [-371, -419, -246, -140]}, "third": {"300 K": [-479, -281, -119, -92], "600 K": [-644, -453, -286, -146], "900 K": [-366, -546, -367, -181]}}, "conductivity_over_relaxation_time_1e18_per_ohm_m_s": {"300 K": [0.071, 0.7, 6.4, 39], "600 K": [0.062, 0.62, 5.6, 37], "900 K": [0.09, 0.5, 4.6, 35]}, "conductivity_over_relaxation_time_by_axis_1e18_per_ohm_m_s": {"best conducting": {"300 K": [0.11, 1.0, 9.1, 46], "600 K": [0.088, 0.86, 7.4, 42], "900 K": [0.11, 0.64, 5.8, 38]}, "second": {"300 K": [0.096, 0.95, 8.5, 41], "600 K": [0.082, 0.81, 7.2, 39], "900 K": [0.11, 0.62, 5.6, 37]}, "third": {"300 K": [0.011, 0.12, 1.6, 31], "600 K": [0.017, 0.18, 2.1, 31], "900 K": [0.047, 0.24, 2.6, 31]}}, "undoped_seebeck_coefficient_microvolt_per_K": {"600 K": -64, "900 K": -17}, "undoped_seebeck_coefficient_with_scattering_by_density_of_states_microvolt_per_K": {"600 K": -147, "900 K": -17}, "undoped_seebeck_coefficient_by_axis_microvolt_per_K": {"best conducting": {"600 K": 90, "900 K": 94}, "second": {"600 K": -256, "900 K": -104}, "third": {"600 K": -58, "900 K": -128}}, "undoped_conductivity_over_relaxation_time_1e18_per_ohm_m_s": {"600 K": 0.0034, "900 K": 0.075}, "undoped_conductivity_over_relaxation_time_by_axis_1e18_per_ohm_m_s": {"best conducting": {"600 K": 0.0048, "900 K": 0.1}, "second": {"600 K": 0.004, "900 K": 0.083}, "third": {"600 K": 0.0016, "900 K": 0.039}}, "undoped_carriers_of_each_sign_per_cm3": {"600 K": 3e+16, "900 K": 7.5e+17}, "fermi_level_above_the_conduction_band_bottom_eV": {"300 K": [-0.07, -0.01, 0.11, 0.3], "600 K": [-0.2, -0.07, 0.07, 0.28], "900 K": [-0.34, -0.18, 0.01, 0.25]}, "conductivity_mass_in_electron_masses": {"300 K": [0.4, 0.4, 0.44, 0.71], "600 K": [0.45, 0.46, 0.51, 0.76], "900 K": [0.56, 0.57, 0.61, 0.8]}, "seebeck_mass_in_electron_masses": {"300 K": [0.63, 0.61, 0.59, 2.2], "600 K": [0.71, 0.72, 0.86, 2.1], "900 K": [1.1, 1.1, 1.2, 2.0]}, "highest_power_factor_over_relaxation_time_1e10_W_per_m_K2_s": {"300 K": 17, "600 K": 46, "900 K": 78}, "doping_at_that_power_factor_per_cm3": {"300 K": 1e+21, "600 K": 1e+21, "900 K": 1e+21}, "seebeck_coefficient_at_that_power_factor_microvolt_per_K": {"300 K": -66, "600 K": -112, "900 K": -149}, "with_a_coefficient_of_at_least_100_microvolt_per_K": {"highest_power_factor_over_relaxation_time_1e10_W_per_m_K2_s": {"300 K": 4.7}, "doping_at_that_power_factor_per_cm3": {"300 K": 3e+19}, "seebeck_coefficient_at_that_power_factor_microvolt_per_K": {"300 K": -152}}, "gap_of_these_bands_eV": 0.77}, "ground_state": {"method": "r²SCAN", "program": "dft", "energy_above_hull_meV_per_atom": 80, "magnetic_order": "none"}, "notes_on_the_results": {"notes": ["The bands are r²SCAN's, corrected by a fit to HSE06's own levels at 59 k-points. Near the edges the fit misses a point that is left out of it by about 5 meV, on average.", "The bands have a gap of 0.77 eV, against a gap of 0.62 eV in r²SCAN with spin–orbit coupling.", "Within 0.3 eV of their bottom, the conduction bands have minima at the zone-boundary point k = (0, 0, 0.5) (one valley), at a point near k = (0, 0.35, 0) (2 valleys, 0.20 eV higher) and at a point near k = (0.34, 0.28, 0.23) (4 valleys, 0.24 eV higher). Here k is in the reciprocal axes of the conventional cell. Valleys with a barrier of under 15 meV between them count as one.", "The undoped crystal's own electrons and holes change the coefficient by 10 μV/K or more up to 10¹⁸ per cm³ at 900 K, and the second set's often at heavier doping and lower temperature too. Those values hang on the gap, and on giving electrons and holes the same relaxation time.", "The undoped values hang on the gap, and the coefficient above all on the assumption that electrons and holes have the same relaxation time. At 600 K they hold only for a perfect crystal, since a real one's defects can outnumber so few carriers. At 300 K the gap is too wide for the sums to give them.", "The highest power factor is sought among the dopings of 10¹⁷ to 10²¹ per cm³ that give the coefficient the carriers' own sign, and leave the Fermi level within 0.5 eV of the gap. At 600 and 900 K it is still rising at one of those limits. At 300 K its coefficient is under 100 μV/K in size, so the carriers' own conduction of heat would leave a poor thermoelectric.", "The remaining notes are on the crystal's structure and ground state.", "At its size, the gap in r²SCAN is typically 20 to 40% too narrow, by our tests, and can be under half the real one."]}, "run_times": {"this_property": ["r²SCAN+SOC single point with band energies, 8 runs (6 atoms, 162 k-points): from 8 s (bands at 13 k-points) to 28 s (bands at 86 k-points) on 16 vCPUs (Intel Xeon), summing to 2.5 min.", "Gaussian-process model of a hybrid's correction to the bands, 3 runs: 2 s each on 4 vCPUs (AMD EPYC), summing to 6 s.", "HSE06+SOC single point with band energies, 2 runs (6 atoms, 36 k-points, light settings): 76 s (bands at 20 k-points) and 2.3 min (bands at 26 k-points) on 16 vCPUs (Intel Xeon).", "BoltzTraP2, band interpolation and Boltzmann transport (6 atoms, 5 bands, 589 irreducible k-points): 9 s on 4 vCPUs (AMD EPYC).", "BoltzTraP2, band interpolation and search for valleys (6 atoms, 5 bands, 589 irreducible k-points): 5 s on 4 vCPUs (AMD EPYC).", "Together these used 99 vCPU-minutes."]}}